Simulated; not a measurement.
{"formula": "KTaO3", "space_group": "Pm-3m", "property": "a first look at the phonon spectrum and its stability", "method": {"name": "harmonic phonons in a learned potential, starting from the crystal as relaxed in r²SCAN", "program": "the learned potential PET-OMat", "settings": {"potential": "PET-OMat"}, "run_in": "PET-OMat", "by_quantity": ["standard entropy: PET-OMat, harmonic, on a structure that the potential relaxed and DFT didn't, at 298 K", "heat capacity: PET-OMat, harmonic, at constant volume, on a structure that the potential relaxed and DFT didn't, at 298 K", "highest phonon at Γ without LO–TO splitting: PET-OMat, harmonic, on a structure that the potential relaxed and DFT didn't"], "in_general": "The potential, and not DFT, relaxes the crystal. Force constants come from moving each atom in a supercell. A potential has no electric fields or spins, so the LO–TO splitting is missing. In PET-MAD, 14 of 217 non-magnetic crystals known at room temperature have imaginary modes, and nine in ten of the stable ones' entropies lie within 8% of measured ones (CRC Handbook; Robie and Hemingway, 1995). The potential gives the forces, and no DFT is run. Our own scripts relax the crystal, and find the force constants and frequencies at the calculated wavevectors. phonopy interpolates, and the scripts sum over its modes."}, "notes": ["Dispersion: every mode's frequency in cm⁻¹ along three lines from Γ, in the reciprocal axes of the conventional cell, up to the wave that doubles the primitive cell. A point with * is interpolated."], "caution": "Some of these results are doubtful; see the notes after them.", "structure": {"cell": {"a": 3.99}, "sites": [["K", "1a", 0, 0, 0], ["Ta", "1b", 0.5, 0.5, 0.5], ["O", "3c", 0, 0.5, 0.5]], "relaxed_in": "r²SCAN", "starting_structure": "a measured one from the Crystallography Open Database"}, "values": {"has_no_imaginary_phonon_by_a_learned_potential": true, "lowest_optical_phonon_at_Γ_(negative_if_imaginary)_by_a_learned_potential_in_cm⁻¹": 7, "highest_phonon_at_Γ_without_the_LO_shift_by_a_learned_potential_in_cm⁻¹": 509, "lowest_phonon_among_the_waves_that_double_the_cell_(negative_if_imaginary)_by_a_learned_potential_in_cm⁻¹": 42, "most_imaginary_phonon_(negative_or_0_if_there_is_none)_by_a_learned_potential_in_cm⁻¹": 0, "top_of_the_phonon_spectrum_by_a_learned_potential_in_cm⁻¹": 893, "mean_phonon_frequency_by_a_learned_potential_in_cm⁻¹": 306, "ratio_of_the_lowest_phonon_gap's_upper_edge_to_its_lower_(1_if_there_is_no_gap)_by_a_learned_potential": 1, "zero-point_energy_by_a_learned_potential_in_meV_per_atom": 57.0, "vibrational_entropy_at_298_K_by_a_learned_potential_in_J/(K·mol_of_atoms)": 22.6, "harmonic_heat_capacity_at_298_K_by_a_learned_potential_in_J/(K·mol_of_atoms)": 20.4}, "notes_on_the_results": {"notes": ["Harmonic phonons in the learned potential PET-OMat, which learned PBE, from moving each atom in a supercell at least 13 Å across. The potential itself relaxed the crystal, to 13.06 Å³ per atom, and every value here is for that structure, which DFT didn't relax. The potential has no electric fields, so a polar insulator's LO–TO splitting is missing, and the top of its spectrum may be too low.", "Stability: no mode is imaginary at the wavevectors that were calculated. Between them the interpolation dips to 27i cm⁻¹ in a few modes, which is probably its own error. But the mode of 7 cm⁻¹ at Γ is within the calculation's noise of zero, and so might be imaginary.", "At Γ the optical modes are at 7 (×3), 178 (×3), 263 (×3) and 509 (×3) cm⁻¹. The whole spectrum's top is 893 cm⁻¹.", "On the zone's boundary, where a wave doubles the cell, the lowest mode at each point is 42 cm⁻¹ at X, 46 cm⁻¹ at M and 153 cm⁻¹ at R. The softest has 100% of its kinetic energy on Ta, and moves the atoms mostly across the wavevector. Ta moves furthest.", "The spectrum has no gap wider than 6 cm⁻¹.", "The mean frequency is 306 cm⁻¹. By element it is 168 for K, 167 for Ta and 399 for O. At 298 K the root-mean-square displacement along one axis is 0.088 Å for K, 0.125 Å for Ta and 0.079 Å for O. No displacement here counts as a value, and each may be far off, since they rest on the longest waves, which the interpolation makes too soft.", "The zero-point energy is 57.0 meV per atom, and the vibrational free energy, with it, is 25 meV per atom at 298 K, −72 at 600 K and −258 at 1000 K. At 298 K the entropy is 22.6 and the heat capacity at constant volume 20.4 J/(K·mol of atoms), which is 82% of 3R. These leave out anharmonicity, thermal expansion and any part of the electrons or spins.", "Along (ζ, 0, 0), ζ = 0: 0 (×3), 7 (×3), 178 (×3), 263 (×3), 509 (×3); ζ = 1/8*: 36 (×2), 74, 97 (×2), 171, 182 (×2), 267, 269 (×2), 276, 507 (×2), 568; ζ = 1/4*: 56 (×2), 133, 143 (×2), 185, 196 (×2), 275, 288 (×2), 379, 500 (×2), 714; ζ = 3/8*: 52 (×2), 153 (×2), 174, 194 (×2), 195, 282, 314 (×2), 409, 487 (×2), 799; ζ = 1/2: 42 (×2), 159 (×2), 181 (×2), 190, 202, 285, 326 (×2), 419, 479 (×2), 814.", "Along (ζ, ζ, 0), ζ = 0: as above; ζ = 1/8*: 45, 70, 100, 125, 156, 167, 187, 190, 260, 275, 282, 341, 505, 518, 622; ζ = 1/4: 37, 113, 157, 159, 178, 198, 222, 226, 284, 299, 321, 420, 482, 537, 826; ζ = 3/8*: 10, 136, 151, 159, 184, 219, 226, 277, 320, 333, 346, 435, 452, 546, 875; ζ = 1/2: 46, 147 (×2), 157, 159, 234 (×2), 328 (×2), 350 (×2), 434, 435, 547, 864.", "Along (ζ, ζ, ζ), ζ = 0: as above; ζ = 1/8*: 80 (×2), 114, 163, 164 (×2), 199 (×2), 253, 292 (×2), 371, 517 (×2), 668; ζ = 1/4*: 131 (×2), 146, 188 (×2), 204, 220, 239 (×2), 361 (×2), 424, 530 (×2), 851; ζ = 3/8*: 163 (×2), 164, 176, 179 (×2), 239 (×2), 248, 406 (×2), 418, 525 (×2), 871; ζ = 1/2: 153 (×3), 175 (×3), 250 (×3), 420 (×3), 520 (×2), 893."], "on_the_method": {"caveats": ["The mode of 7 cm⁻¹ at Γ is within the calculation's noise of zero, and so might be imaginary.", "Stability: no mode is imaginary at the wavevectors that were calculated. Between them the interpolation dips to 27i cm⁻¹ in a few modes, which is probably its own error. But the mode of 7 cm⁻¹ at Γ is within the calculation's noise of zero, and so might be imaginary."]}}, "run_times": {"this_calculation": ["The learned potential PET-OMat, relaxation, and finite-displacement phonons in a supercell (160 atoms, 30 displacements): 31 s on 4 vCPUs (AMD EPYC).", "phonopy, phonon spectrum and thermal properties from given force constants (5 atoms): 2 s on 4 vCPUs (AMD EPYC).", "phonopy, phonon dispersion from given force constants (5 atoms): 2 s on 4 vCPUs (AMD EPYC).", "Together these used 2.3 vCPU-minutes."]}}